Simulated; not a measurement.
{"property": "capture of carriers at a defect's level", "host": "monoclinic HfO₂", "formula": "HfO2", "space_group": "P2_1/c", "defect": "In on a site of Hf next to Mg on a site of Hf", "symbol": "In_Hf–Mg_Hf", "level": "(-2/-3)", "method": "Every value is calculated by DFT, and not measured, in our plane-wave PAW DFT code. Each is under its method's name: the screened hybrid HSE06; DD-r²SCAN, which is r²SCAN with a share of 1/ε∞ = 0.22 of unscreened exact exchange; the middle-range hybrid HISS; or plain r²SCAN, whose gap is too narrow. The cell has 144 sites, on r²SCAN's lattice, with one mean-value k-point and smooth cutoffs centred on 510 eV (HSE06 and HISS) and 540 eV (DD-r²SCAN and r²SCAN). Each charge's start came from a search of many sites, shapes and spins in r²SCAN and HSE06, on an earlier build. HSE06 relaxed those starts. To find two states that a downhill path joins, one charge's structure is then given the other charge and relaxed. Each method relaxed both states at those spins, and followed each along the line through the minima, with closed shells kept unpolarised. Lower electronic states were searched for at both minima's structures, and not at the other points. The points take a looser SCF tolerance than the default, which moved a test's energy by under 0.2 meV. Where the carrier leaves its orbital on the defect, the difference of the two curves is extended as a straight line. Levels have Kumagai and Oba's correction (Phys. Rev. B 89, 195205), and count from that method's own band edges. The ions beyond the cell are added, as a second vibration that a point charge displaces, to the relaxation energies, Huang–Rhys factors, light, barriers and cross-sections. Cross-sections follow Alkauskas, Yan and Van de Walle (Phys. Rev. B 90, 075202), on each method's anharmonic curves. All take HSE06's electron–phonon coupling with the bands within 26 meV of the edge, uncorrected for the cell's charge, and a point charge's Sommerfeld factor at HSE06's harmonic mean mass. That analysis is by our own code. There is no spin–orbit coupling, dispersion term, vibrational entropy or narrowing of the gap by vibrations.", "lab_check": {"result": "This kind missed most of the marks that were set before it was compared with measurements. Only its levels passed. The figures are HSE06's, mostly for Si, Ge and GaN, and no gate oxide or silicon nitride was checked.", "levels": "Passed in HSE06 and DD-r²SCAN, and missed in the other two. 55 of 57 were found, and missed by 0.13 eV on average (10% of the gap), and by up to 0.67. DD-r²SCAN's missed by 0.13, HISS's by 0.18 and r²SCAN's by 0.28. Differences within a host missed by 0.14 eV, which is 90% of their mean size, though those over 0.2 eV had the right sign in 93% of pairs. The only three in oxides (Ga₂O₃ and ZnO) were all about 0.4 eV too shallow (34 to 71% of their depth). HSE06's gaps of GaN and AlN are 8% too narrow, and the other hybrids' 5 to 16% too wide. Oxides' gaps may be further off.", "relaxation_energies": "Missed. 20 were too large by 0.17 eV on average (53% of the measured mean), as an offset and not a factor, and the other hybrids' were larger still. In GaN about 0.07 eV of that comes from how the measured ones are defined. Changes within a host were good to 28%, and those over 0.1 eV had the right sign in 96% of pairs. Ten phonon energies were 37% too low, largely as they leave out the ions beyond the cell.", "light": "Missed. All 16 energies were too low, by 0.45 eV on average (17%; DD-r²SCAN's missed by 12% and HISS's by 11%) and by up to 1.3 in ZnO, though changes over 0.2 eV within a host all had the right sign. Ten widths in GaN were within 11% on average, but their order was unreliable.", "cross_sections": "Missed badly. 30 of 44 got a value. The 16 that release under three times their relaxation energy were off by a median factor of 10, and by up to 10⁵. The other 14 were off by a median factor of about 6,000, and by up to 10¹⁰ or more, nearly all too low, as were all 7 at attractive centres.", "barriers": "Missed. The cross-sections' own had a value for only 11, which missed by 0.02 eV on average, or as much as their size. Of the 16 classical barriers on the curves, 8 were under 0.1 eV, and the rest were 0.12 to 2.3 eV. So a high barrier or a small cross-section here doesn't show that the real capture is slow."}, "known_error": "A random sample, of 69 levels of 25 defects, was repeated in HSE06 in a cell about twice as large, at one k-point. In gaps over 2 eV the levels moved by 0.3% of the gap on average, the relaxation energies by 1.5% of their mean and the barriers by 5% of theirs. In narrower gaps those were 1.3%, 7% and 27%, the last mostly in a few cases. Cross-sections typically moved under twofold, but at worst by over 10⁵ (in Ge). By the later, fuller set of those repeats, about one in nine distances between the minima, and one in seven Huang–Rhys factors, moved by 10% or more. Searching 26 crossings in all coordinates changed their barriers by about 20% of their mean, and lowered 5 by over 0.1 eV. In a small cell, VASP's HSE06 repeated 172 sums of the two relaxation energies to 0.3% of their mean in the wider gaps, and to 0.5% in the narrower. In one more it ended in another electronic state, and was 55% higher. A barrier that rests on an extended curve is rough. Searching 61 defects again, with three times the random moves, found a lower state at 7 of their 183 stable charges (4%).", "definitions": "Q is the mass-weighted distance along the straight line from the higher charge's minimum (x = 0) to the lower's (x = 1). A charge's relaxation energy is its energy at the other's structure above its own minimum. Its phonon energy is from the cell's curvature along Q about that minimum, and its Huang–Rhys factor counts the phonons in its relaxation. A barrier on the curves is the least classical energy at which the two states meet, with the carrier at its band's edge. Tunnelling or a crossing off the line can make a real activation energy far lower, and a repulsive centre's field adds to it. Marcus's is (released − λ)²/4λ, for the mean relaxation energy λ, where the two are within twofold. A capture is inverted if it releases more than the final charge's relaxation energy. Light's energies are vertical ones, between the level and that band's edge. They're given where they lie in the gap and both charges keep the carrier on the defect, and don't show that it glows. A width is at half height, for a Gaussian. It takes one vibration along the line for all those in the cell, and so is narrower than they would give wherever soft and stiff ones both take part. A cross-section is for direct capture by many phonons alone, into one final structure, and is the coefficient over √(3kT/m), with the density-of-states mass. It leaves out capture through excited or hydrogen-like states, other vibrations, Auger capture and light, so a real one can be far larger. The carrier is taken to be in its band, though many oxides trap holes by themselves. A host's atom between the sites, with an empty site beside it, has sometimes just swung aside by about 1 Å, with its bonds whole. A small v is a vacancy.", "notes_with_values_in_HSE06_unless_they_name_another_method": ["In this host HSE06 traps a hole with no defect, about 0.11 eV from its band's edge. So a defect binds one only by as much as its level is deeper than that.", "Some of these results are doubtful; see the notes after them."], "band_gap_eV": {"HSE06": 5.72, "DD-r²SCAN": 6.58, "HISS": 6.58, "r²SCAN": 4.59}, "level_above_valence_band_eV": {"HSE06": 1.54, "DD-r²SCAN": 2.07, "HISS": 2.17, "r²SCAN": 0.82}, "distance_between_the_minima_u½Å": {"HSE06": 3.28, "DD-r²SCAN": 3.34, "HISS": 3.33, "r²SCAN": 3.01}, "longest_move_of_an_atom_Å": {"HSE06": 0.19, "DD-r²SCAN": 0.2, "HISS": 0.2, "r²SCAN": 0.29}, "part_of_each_relaxation_energy_from_ions_beyond_the_cell_eV": 0.28, "states": [{"charge": -2, "net_spin_μB": 1, "structure_in_HSE06": "One In lies on a 7-fold site of Hf, with 7 O at 2.11 to 2.38 Å. One Mg lies on a 7-fold site of Hf, with 7 O at 2.02 to 2.48 Å. Those two atoms are 3.61 Å apart.", "relaxation_is_a_rough_one_from_an_extended_curve_in": "r²SCAN", "relaxation_energy_eV": {"HSE06": 1.14, "DD-r²SCAN": 1.34, "HISS": 1.51, "r²SCAN": 0.85}, "phonon_energy_meV": {"HSE06": 28, "DD-r²SCAN": 29, "HISS": 30, "r²SCAN": 25}, "Huang_Rhys_factor": {"HSE06": 34.0, "DD-r²SCAN": 40.0, "HISS": 44.0, "r²SCAN": 26.0}}, {"charge": -3, "net_spin_μB": 0, "structure_in_HSE06": "One In lies on a 7-fold site of Hf, with 7 O at 2.12 to 2.43 Å. One Mg lies on a 7-fold site of Hf, with 7 O at 2.02 to 2.47 Å. Those two atoms are 3.41 Å apart.", "relaxation_energy_eV": {"HSE06": 1.4, "DD-r²SCAN": 1.47, "HISS": 1.54, "r²SCAN": 1.23}, "phonon_energy_meV": {"HSE06": 31, "DD-r²SCAN": 32, "HISS": 33, "r²SCAN": 30}, "Huang_Rhys_factor": {"HSE06": 39.0, "DD-r²SCAN": 41.0, "HISS": 42.0, "r²SCAN": 35.0}}], "electron_capture": {"reaction": "In_Hf–Mg_Hf(-2) + e⁻ → In_Hf–Mg_Hf(-3)", "centre": "repulsive", "energy_released_eV": {"HSE06": 4.18, "DD-r²SCAN": 4.51, "HISS": 4.4, "r²SCAN": 3.77}, "Marcus's_barrier_eV": {"HSE06": 1.66, "DD-r²SCAN": 1.72, "HISS": 1.36, "r²SCAN": 1.8}, "emitted_light_eV": {"HSE06": 2.77, "DD-r²SCAN": 3.05, "HISS": 2.87, "r²SCAN": 2.54}, "its_width_at_0_K_eV": {"HSE06": 0.55, "DD-r²SCAN": 0.56, "HISS": 0.57, "r²SCAN": 0.56}, "absorbed_light_that_frees_the_carrier_eV": {"HSE06": 5.32, "DD-r²SCAN": 5.85, "HISS": 5.92}, "doubts_on_the_cross_section": "The coupling along the line is very weak, as it is where symmetry forbids it, so other vibrations, or a band just past the edge, may carry the capture.", "direct_multiphonon_cross_section_at_300_K_cm²": {"HSE06": "under 1e-24", "DD-r²SCAN": "under 1e-24", "HISS": "under 1e-24", "r²SCAN": "under 1e-24"}, "in_HSE06": {"coupling_eV_per_u½Å": 0.0001, "coupling_taken_at": "In_Hf–Mg_Hf(-2)", "Sommerfeld_factor_at_300_K": 0.00016}}, "hole_capture": {"reaction": "In_Hf–Mg_Hf(-3) + h⁺ → In_Hf–Mg_Hf(-2)", "centre": "attractive", "energy_released_eV": {"HSE06": 1.54, "DD-r²SCAN": 2.07, "HISS": 2.17, "r²SCAN": 0.82}, "barrier_rests_on_an_extended_curve_in": "HSE06, DD-r²SCAN, HISS and r²SCAN", "barrier_on_the_curves_eV": {"HSE06": 0.03, "HISS": 0.09, "r²SCAN": 0.0}, "Marcus's_barrier_eV": {"HSE06": 0.01, "DD-r²SCAN": 0.08, "HISS": 0.07, "r²SCAN": 0.01}, "emitted_light_eV": {"HSE06": 0.4, "DD-r²SCAN": 0.73, "HISS": 0.66}, "absorbed_light_that_frees_the_carrier_eV": {"HSE06": 2.94, "DD-r²SCAN": 3.53, "HISS": 3.71, "r²SCAN": 2.04}, "doubts_on_the_cross_section": "A value over 1.4e-14 cm² passes what s-wave scattering allows at 300 K, so it only shows that the capture is very fast.", "direct_multiphonon_cross_section_at_300_K_cm²": {"HSE06": 2.2e-12, "DD-r²SCAN": 3.4e-13, "HISS": 4e-13, "r²SCAN": 3.8e-12}, "its_range_among_the_hybrids_in_decades": 0.8, "in_HSE06": {"coupling_eV_per_u½Å": 0.047, "coupling_taken_at": "In_Hf–Mg_Hf(-2)", "Sommerfeld_factor_at_300_K": 45.0, "coefficient_at_300_K_cm³_per_s": 1.4e-05, "cross_section_cm²": {"150 K": 3.8e-12, "450 K": 1.5e-12}, "its_activation_energy_near_300_K_eV": -0.02}}, "agreement_between_methods": {"the_level_lies": {"in the gap's lower half": "HSE06, DD-r²SCAN, HISS and r²SCAN"}, "the_lower_barrier_on_the_curves_is": {"the hole's": "HSE06, DD-r²SCAN, HISS and r²SCAN"}, "the_electron's_capture_is": {"inverted": "HSE06, DD-r²SCAN, HISS and r²SCAN"}, "the_hole's_capture_is": {"inverted": "HSE06, DD-r²SCAN and HISS", "not inverted": "r²SCAN"}, "range_of_λ_among_the_hybrids_as_percent_of_its_mean": 18}, "atoms_in_HSE06": {"orbital_that_takes_the_carrier": "By Löwdin's projections at x = 0.5 and one k-point, which can make like atoms differ, it has 72% on O4 (mostly p) and 5% on O13 (mostly p), and 2% on the half of the atoms that is furthest from the defect.", "bonds_and_near_distances_that_change_most_Å_from_-2_to_-3": ["Hf1–O4 2.148 → 1.944", "Hf1–O14 2.111 → 2.272", "O5–Mg1 2.148 → 2.293", "Hf1–O15 2.183 → 2.318", "O4–In1 2.276 → 2.152", "O4–Mg1 2.131 → 2.024"], "columns": "atom | place at x = 0, in Å from the defect's middle | move to x = 1, in Å | moments at x = 0 and 1, in μB | Bader charges likewise", "nearest_atoms": ["In1 | 0.22 -1.18 -1.35 | 0.02 0.04 0.07 | 0.01 0.00 | 2.04 2.04", "Mg1 | -0.22 1.18 1.35 | 0.09 -0.11 -0.05 | 0.01 0.00 | 1.77 1.77", "O1 | 1.56 2.13 1.54 | 0.00 0.02 0.02 | 0.02 0.00 | -1.39 -1.39", "O2 | 1.40 0.42 -2.07 | 0.01 0.01 -0.05 | 0.03 0.00 | -1.33 -1.34", "O3 | 2.02 -2.24 -1.02 | 0.01 0.01 -0.06 | 0.00 0.00 | -1.34 -1.35", "O4 | 1.03 -0.39 0.62 | -0.05 -0.10 0.01 | 0.83 0.00 | -0.83 -1.39", "O5 | -1.33 2.63 2.47 | 0.00 0.00 0.00 | 0.00 0.00 | -1.43 -1.42", "O6 | 0.55 0.34 3.18 | -0.02 0.06 0.07 | 0.03 0.00 | -1.37 -1.38", "O7 | -0.88 2.53 -0.18 | 0.01 -0.01 -0.01 | 0.00 0.00 | -1.44 -1.43", "O8 | -0.46 -2.63 -2.80 | 0.01 0.02 0.01 | 0.00 0.00 | -1.39 -1.39", "O9 | -1.42 -0.07 -0.42 | -0.05 0.01 -0.01 | 0.00 0.00 | -1.40 -1.39", "O10 | -1.83 -0.10 2.28 | 0.00 -0.01 0.01 | 0.00 0.00 | -1.44 -1.44", "O11 | -0.89 -2.73 -0.13 | -0.02 -0.02 0.00 | 0.00 0.00 | -1.39 -1.39", "O12 | -0.95 -0.04 -3.08 | 0.00 0.01 -0.01 | 0.00 0.00 | -1.40 -1.40", "Hf1 | 2.79 -1.61 0.83 | -0.17 0.09 -0.01 | 0.01 0.00 | 2.75 2.73", "O13 | 1.48 -2.99 1.56 | 0.05 -0.13 -0.03 | 0.04 0.00 | -1.35 -1.37", "O14 | 4.32 -2.70 -0.14 | -0.01 0.01 -0.02 | 0.00 0.00 | -1.41 -1.42", "O15 | 3.84 -2.62 2.46 | -0.01 0.01 0.01 | 0.00 0.00 | -1.41 -1.42"]}, "curves_in_HSE06": {"columns": "x | Q in u½Å | the cell's energy in eV above its own minimum, of In_Hf–Mg_Hf(-2) | of In_Hf–Mg_Hf(-3). Brackets mark a point that the curve leaves out, as one charge's electrons are changing their state there or before it, and a dash one that wasn't obtained.", "points": ["-1.55 | -5.08 | 2.610 | 6.607", "-1.14 | -3.75 | 1.406 | 4.750", "-0.75 | -2.47 | 0.604 | 3.245", "-0.37 | -1.21 | 0.144 | 2.032", "0.00 | 0.00 | 0.000 | 1.119", "0.25 | 0.82 | 0.064 | 0.646", "0.50 | 1.64 | 0.251 | 0.295", "0.75 | 2.46 | 0.541 | 0.076", "1.00 | 3.28 | (0.859) | 0.000", "1.34 | 4.40 | (1.161) | 0.154", "1.67 | 5.47 | – | 0.619", "1.99 | 6.52 | – | 1.421", "2.31 | 7.57 | – | 2.625"]}, "host_crystal": {"primitive_cell_Å": ["5.1136 0.0000 -0.0068", "0.0000 5.1816 0.0000", "-0.8647 0.0000 5.2237"], "supercell_matrix": [[-1, 2, -1], [1, 2, 1], [2, -1, -1]], "nearest_image_Å": 12.4, "means_over_directions_in_r²SCAN": {"optical_permittivity": 4.55, "static_permittivity": 17.6, "mean_longitudinal_optical_phonon_meV": 83}, "masses_of_one_band_and_valley_in_HSE06": {"electron": {"density_of_states": 1.6, "harmonic_mean": 1.3}, "hole": {"density_of_states": 3.1, "harmonic_mean": 2.7}}}, "notes_on_the_results": {"notes_with_values_in_HSE06_unless_they_name_another_method": ["In_Hf–Mg_Hf(-2) is never the lowest charge (a negative U), by at least 0.42 eV: -1 and -3 are equal at 1.77 eV from the valence band's edge.", "This In_Hf–Mg_Hf(-3) lies 0.19 eV above the lowest that was found at that charge, and so is metastable. The level between the two charges' lowest states is at 1.35 eV from the valence band's edge.", "In the search for starts this pair at -2 and -3 lay above its separated parts at every Fermi level, so there it isn't bound, and would last only while they can't move.", "In HSE06 and DD-r²SCAN the carrier changes its orbital on the defect between the minima. The curves keep to one orbital, so barriers beyond that change are less sure."]}, "run_times": ["HSE06 relaxation and search for lower electronic states in our DFT code, 4 runs (144 atoms): 28 to 67 s each on one H100.", "HSE06 in our DFT code: both charges' relaxations, the points of both curves, and the searches for lower electronic states (144 atoms): 291 s on one H100.", "HSE06 relaxation of the perfect supercell, and band edges in the primitive cell, in our DFT code (144 atoms): 19 s on one H200.", "HSE06 electron–phonon couplings with the band edges in our DFT code (144 atoms): 195 s on one H100.", "DD-r²SCAN in our DFT code: both charges' relaxations, the points of both curves, and the searches for lower electronic states (144 atoms): 339 s on one H100.", "DD-r²SCAN relaxation of the perfect supercell, and band edges in the primitive cell, in our DFT code (144 atoms): 17 s on one H200.", "HISS in our DFT code: both charges' relaxations, the points of both curves, and the searches for lower electronic states (144 atoms): 339 s on one H100.", "HISS relaxation of the perfect supercell, and band edges in the primitive cell, in our DFT code (144 atoms): 49 s on one H200.", "r²SCAN in our DFT code: both charges' relaxations, the points of both curves, and the searches for lower electronic states (144 atoms): 1,531 s on 32 vCPUs (AMD EPYC 9755).", "r²SCAN relaxation of the perfect supercell, and band edges in the primitive cell, in our DFT code (144 atoms): 20 s on 32 vCPUs (AMD EPYC)."]}